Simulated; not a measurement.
{"material": "amorphous SiO₂/largely crystalline HfO₂ with an oxide layer of 75% Mo and 25% Dy", "family": "dipole layers between amorphous silica and largely crystalline hafnia", "design": {"dopant": "Mo", "codopant": "Dy", "share": 25}, "added_cations_1e14_per_cm2": {"Dy": 1.81, "Mo": 5.44}, "method": "Learned potentials made this structure. NEP89 quenched the two films, and PET-MAD relaxed them, and then, with every mass set to 25 u, melted the middle of the stack at 5000 K, held it at 3200 K for 4.5 ps, cooled it to 1400 K in 9 ps and then to 100 K, and relaxed it. r²SCAN in our DFT code at 500 eV (PAW, Γ point, dipole correction) then relaxed it for up to 12 steps, towards 0.12 eV/Å. Atoms tagged 0 stayed where the potentials put them, and those tagged 2 moved as one body. The undoped stacks' and crystalline oxides' values were calculated beforehand in our DFT code, with the same PAW files. A threshold shift is the vacuum step of a blank, which is the same stack with a layer of HfO₂, less this stack's. The learned potential is poor for open 4f shells, so it melted Y in place of Dy, and only the DFT relaxation tells the two apart. There Dy is trivalent, with its 4f electrons held in the core, so their levels are left out of the gap.", "check_against_measurements": "This method missed its check: for six elements, differences between mean shifts were 0.32 V off, where 0.25 was allowed and predicting no change gives 0.44. That supports a large change's direction, and not its size. The other quantities are unchecked. Measured with Dy alone, in other stacks: about −0.25 V from a 1 nm cap, of which an unknown share reached the interface (Van Elshocht et al., Journal of Vacuum Science and Technology B 27, 209, 2009). No measured shift was compared for Mo.", "limits": "There is no silicon channel, gate metal or fixed charge, and the layer was put at the interface by hand. The potentials have no explicit long-range electrostatics. PET-MAD's energies favour large dipoles more than r²SCAN's do, so it probably exaggerates differences between layers. The slab's free faces can set its gap. The melt's height is fixed by an assumed volume for each oxide, which the added thickness mostly repeats.", "note": "This is one small glass. Its step scatters from glass to glass by 0.6 to 1.2 V, depending on the layer, so only the mean of many is a prediction. A state's shares are as our DFT code divides it among the atoms, and another division would give other shares.", "caution": "Some of these results are doubtful; see the notes after them.", "zero_of_the_shifts": "The blank only adds HfO₂ to HfO₂, which should shift nothing, yet its vacuum step lies 0.26 ± 0.05 V from that of the stack with no layer, for an unknown cause. So the zero of these shifts is unsure by about that much, and those from the blank were mostly more negative than the measured ones. This layer's mean shift is negative from the blank and positive from the stack with no layer, so the calculation doesn't show which way it moves a threshold.", "threshold_shift_of_all_cells_V": {"mean": -0.153, "standard_error": 0.077, "cells": 123, "mean_from_the_stack_with_no_layer": 0.105}, "r2SCAN": {"vacuum_step_hafnia_less_silica_eV": -0.351, "slab_gap_eV": 1.675, "highest_filled_state_shares": {"Si": 0.0, "O": 0.94, "Hf": 0.06, "Mo": 0.0, "Dy": 0.0}, "lowest_empty_state_shares": {"Si": 0.0, "O": 0.37, "Hf": 0.03, "Mo": 0.58, "Dy": 0.01}, "threshold_shift_V": -0.81, "largest_force_left_eV_per_angstrom": 0.869, "dopants": {"Dy": {"effective_coordination_number": 5.68, "oxygen_bond_angstrom": 2.238, "share_of_its_oxygens_on_Si": 0.18, "share_of_its_oxygens_on_Hf": 0.64}, "Mo": {"effective_coordination_number": 4.16, "oxygen_bond_angstrom": 1.795, "share_of_its_oxygens_on_Si": 0.04, "share_of_its_oxygens_on_Hf": 0.56}}, "Si_O_Si_bridges": 47, "oxygens_on_one_Si": 2, "O_O_bonds": 0}, "structure_from_the_learned_potentials": {"cell_angstrom": [10.5, 10.5, 31.0], "elements": "Si Si O O Si O Si O Si Si O O O O O O Si O O Si O O Si O O O O O Si O O O O Si O O Si Si O O Si O Si Si O O Si Si O O O O O O Si O O O O O O O Si O O Si O Si Si O O Si O O O O O O Hf O Hf O O O Hf O O O O O O O Hf O O Hf O O O Hf O Hf Hf Hf Hf O Hf O Hf Hf O Hf O O O O O Hf O O Hf Hf O O Hf Hf O O O O O O O O O Hf Hf O O O Hf O Hf Hf O O Mo O O O O Mo Mo O Mo O O O O O O O Mo Dy O O O O Mo O O O Dy", "tags": "01010000111000011101111001001111111001100001110001010110001110011110111022211112211121111122122211112122122121122121211221212111121112221121111211111111111111111111111111111", "positions_angstrom": [[4.026, 0.804, 6.281], [8.124, 3.741, 11.972], [7.85, 9.579, 5.435], [7.736, 6.682, 10.03], [6.425, 9.243, 6.192], [7.815, 1.216, 8.648], [9.622, 6.257, 6.11], [5.628, 2.714, 8.928], [4.824, 7.873, 11.016], [2.798, 2.515, 10.746], [1.324, 5.481, 11.798], [0.784, 2.546, 5.59], [5.471, 4.987, 5.641], [0.204, 5.222, 5.41], [9.85, 6.064, 7.729], [5.355, 7.702, 9.479], [6.856, 2.007, 9.692], [1.929, 10.011, 9.795], [6.724, 6.075, 7.702], [6.373, 6.462, 9.193], [10.407, 4.394, 9.884], [3.644, 3.834, 10.379], [0.501, 4.149, 11.394], [9.876, 7.841, 5.763], [8.093, 5.905, 5.6], [4.566, 9.427, 11.397], [2.8, 4.302, 5.529], [1.184, 4.244, 7.602], [7.538, 6.801, 11.638], [6.15, 0.916, 10.645], [1.577, 6.275, 9.296], [2.251, 2.02, 9.317], [7.575, 2.663, 13.089], [4.736, 4.039, 9.21], [5.668, 5.169, 9.847], [3.598, 0.368, 7.814], [8.024, 10.09, 8.558], [1.922, 6.657, 10.851], [6.026, 7.315, 11.975], [4.524, 2.376, 6.125], [1.084, 0.961, 5.893], [5.212, 10.276, 5.808], [9.383, 9.387, 6.004], [8.724, 9.475, 11.487], [9.721, 3.755, 12.314], [3.698, 1.417, 11.495], [1.238, 4.073, 5.991], [2.177, 0.593, 8.603], [4.113, 4.438, 7.782], [5.643, 0.72, 13.137], [6.049, 7.687, 5.794], [3.476, 6.988, 11.148], [2.629, 0.649, 5.412], [8.037, 9.454, 10.028], [7.21, 1.056, 13.384], [6.734, 9.429, 7.795], [9.28, 9.691, 7.61], [1.032, 0.646, 7.481], [7.713, 3.107, 10.542], [1.501, 2.898, 11.61], [1.101, 7.978, 11.237], [10.432, 10.447, 5.312], [4.257, 4.004, 6.224], [8.061, 0.048, 12.476], [7.707, 5.291, 12.218], [1.207, 9.573, 11.187], [10.186, 10.083, 11.218], [0.467, 5.274, 8.622], [4.982, 0.466, 11.669], [8.582, 7.966, 12.114], [1.848, 10.116, 12.576], [6.55, 6.152, 6.108], [5.478, 9.816, 24.877], [7.944, 8.396, 23.534], [2.928, 9.939, 24.99], [5.304, 3.093, 18.796], [9.481, 0.631, 18.922], [0.152, 1.206, 22.952], [2.338, 3.03, 19.654], [10.451, 9.967, 25.033], [9.78, 1.392, 24.68], [6.591, 10.141, 21.178], [0.198, 8.201, 22.97], [6.388, 2.998, 21.035], [9.547, 4.73, 24.547], [2.831, 8.831, 14.98], [1.296, 10.178, 17.658], [8.998, 8.05, 19.359], [1.346, 6.458, 21.116], [0.192, 4.839, 22.916], [3.039, 6.597, 24.918], [7.968, 4.544, 23.363], [5.204, 1.425, 20.514], [0.543, 3.056, 24.826], [8.413, 6.422, 25.008], [6.699, 10.001, 23.307], [1.281, 1.304, 19.586], [0.823, 4.332, 19.144], [5.375, 5.053, 22.846], [5.11, 8.464, 20.765], [5.508, 1.34, 23.071], [6.829, 0.615, 16.756], [4.183, 8.279, 24.428], [1.873, 3.052, 23.301], [4.93, 4.576, 20.859], [2.696, 8.306, 23.014], [1.584, 10.002, 23.384], [3.734, 8.53, 19.205], [4.235, 1.092, 24.681], [7.934, 9.848, 19.558], [6.926, 7.009, 21.415], [9.605, 8.071, 24.585], [0.353, 6.482, 24.889], [5.365, 8.395, 22.802], [2.773, 4.844, 23.073], [7.44, 6.639, 17.586], [5.76, 1.783, 25.688], [2.717, 6.754, 19.431], [9.184, 2.888, 20.659], [8.63, 3.002, 25.389], [6.909, 6.371, 23.49], [10.303, 1.226, 20.857], [8.018, 0.912, 23.959], [8.85, 5.15, 19.262], [4.302, 4.98, 24.582], [2.466, 10.079, 19.593], [1.282, 9.943, 21.318], [4.027, 10.246, 20.971], [1.813, 6.261, 17.576], [3.459, 3.056, 24.751], [1.161, 3.076, 21.365], [9.255, 6.456, 21.225], [6.434, 5.328, 19.63], [5.531, 6.808, 24.864], [2.713, 1.188, 23.159], [1.666, 6.506, 23.319], [10.3, 4.649, 20.796], [1.273, 8.315, 19.389], [5.991, 4.335, 25.368], [5.1, 1.214, 16.146], [4.245, 2.506, 17.27], [2.325, 3.17, 17.458], [10.484, 8.185, 20.854], [6.82, 2.849, 24.449], [4.986, 4.804, 13.353], [2.428, 1.048, 15.04], [5.623, 5.111, 14.884], [3.655, 1.249, 18.886], [5.872, 9.221, 16.89], [4.769, 4.145, 16.105], [7.328, 4.674, 14.948], [1.801, 10.074, 14.479], [10.211, 0.14, 17.097], [9.224, 9.942, 21.127], [1.34, 4.705, 16.85], [7.629, 2.496, 17.055], [10.108, 4.512, 16.457], [3.357, 4.802, 19.554], [0.147, 9.85, 15.31], [4.245, 6.656, 20.892], [3.801, 2.826, 21.135], [10.292, 1.742, 16.437], [5.93, 7.46, 17.15], [8.771, 3.093, 15.402], [4.6, 6.647, 17.881], [6.524, 8.208, 19.254], [7.716, 0.965, 14.902], [8.524, 9.825, 17.147], [7.815, 6.571, 19.846], [5.637, 6.913, 15.359], [2.036, 4.789, 15.31], [6.638, 0.798, 18.88], [7.519, 3.285, 19.125]]}, "structure_after_r2SCAN": {"cell_angstrom": [10.5, 10.5, 31.0], "elements": "Si Si O O Si O Si O Si Si O O O O O O Si O O Si O O Si O O O O O Si O O O O Si O O Si Si O O Si O Si Si O O Si Si O O O O O O Si O O O O O O O Si O O Si O Si Si O O Si O O O O O O Hf O Hf O O O Hf O O O O O O O Hf O O Hf O O O Hf O Hf Hf Hf Hf O Hf O Hf Hf O Hf O O O O O Hf O O Hf Hf O O Hf Hf O O O O O O O O O Hf Hf O O O Hf O Hf Hf O O Mo O O O O Mo Mo O Mo O O O O O O O Mo Dy O O O O Mo O O O Dy", "tags": "01010000111000011101111001001111111001100001110001010110001110011110111022211112211121111122122211112122122121122121211221212111121112221121111211111111111111111111111111111", "positions_angstrom": [[4.026, 0.804, 6.281], [8.088, 3.709, 11.997], [7.85, 9.579, 5.435], [7.736, 6.616, 10.073], [6.425, 9.243, 6.192], [7.815, 1.216, 8.648], [9.622, 6.257, 6.11], [5.628, 2.714, 8.928], [4.811, 7.849, 10.999], [2.761, 2.531, 10.699], [1.285, 5.497, 11.785], [0.784, 2.546, 5.59], [5.471, 4.987, 5.641], [0.204, 5.222, 5.41], [9.85, 6.064, 7.729], [5.382, 7.69, 9.476], [6.839, 1.987, 9.688], [1.891, 10.064, 9.835], [6.724, 6.075, 7.702], [6.387, 6.44, 9.204], [10.399, 4.39, 9.866], [3.618, 3.844, 10.355], [0.474, 4.159, 11.382], [9.876, 7.841, 5.763], [8.093, 5.905, 5.6], [4.517, 9.401, 11.352], [2.8, 4.302, 5.529], [1.184, 4.244, 7.602], [7.505, 6.756, 11.679], [6.112, 0.86, 10.578], [1.547, 6.3, 9.299], [2.233, 2.05, 9.26], [7.587, 2.598, 13.102], [4.731, 4.033, 9.208], [5.661, 5.157, 9.845], [3.598, 0.368, 7.814], [8.024, 10.09, 8.558], [1.909, 6.671, 10.854], [5.995, 7.301, 11.982], [4.524, 2.376, 6.125], [1.084, 0.961, 5.893], [5.212, 10.276, 5.808], [9.383, 9.387, 6.004], [8.702, 9.437, 11.51], [9.685, 3.769, 12.27], [3.651, 1.402, 11.401], [1.238, 4.073, 5.991], [2.177, 0.593, 8.603], [4.113, 4.438, 7.782], [5.548, 0.738, 13.053], [6.049, 7.687, 5.794], [3.478, 6.947, 11.112], [2.629, 0.649, 5.412], [8.07, 9.436, 10.021], [7.112, 1.009, 13.362], [6.734, 9.429, 7.795], [9.28, 9.691, 7.61], [1.032, 0.646, 7.481], [7.667, 3.08, 10.566], [1.474, 2.905, 11.58], [1.153, 8.013, 11.274], [10.432, 10.447, 5.312], [4.257, 4.004, 6.224], [7.966, -0.017, 12.478], [7.622, 5.244, 12.291], [1.211, 9.613, 11.257], [10.166, 10.06, 11.314], [0.467, 5.274, 8.622], [4.922, 0.446, 11.589], [8.559, 7.923, 12.128], [1.857, 10.166, 12.636], [6.55, 6.152, 6.108], [4.822, 9.603, 24.907], [7.288, 8.184, 23.564], [2.273, 9.726, 25.02], [4.714, 2.686, 18.556], [8.871, 0.246, 18.893], [-0.498, 1.01, 22.976], [1.712, 2.844, 19.576], [9.796, 9.754, 25.063], [9.124, 1.18, 24.71], [5.912, 9.905, 21.214], [-0.453, 8.004, 23.005], [5.708, 2.724, 20.936], [8.891, 4.517, 24.577], [2.542, 8.829, 15.132], [0.825, 9.75, 17.533], [8.336, 7.835, 19.428], [0.703, 6.257, 21.194], [-0.456, 4.587, 22.943], [2.384, 6.384, 24.948], [7.312, 4.332, 23.393], [4.547, 1.19, 20.277], [-0.112, 2.843, 24.856], [7.757, 6.21, 25.038], [6.044, 9.788, 23.337], [0.622, 1.103, 19.456], [0.313, 4.311, 19.232], [4.739, 4.795, 22.882], [4.422, 8.214, 20.783], [4.852, 1.128, 23.101], [6.492, 0.404, 16.715], [3.527, 8.066, 24.458], [1.217, 2.839, 23.331], [4.299, 4.333, 20.904], [2.04, 8.093, 23.044], [0.929, 9.79, 23.414], [3.039, 8.221, 19.252], [3.579, 0.88, 24.711], [7.239, 9.575, 19.712], [6.272, 6.754, 21.452], [8.949, 7.859, 24.615], [-0.303, 6.269, 24.919], [4.697, 8.186, 22.822], [2.118, 4.631, 23.103], [6.901, 6.386, 17.688], [5.105, 1.57, 25.719], [2.02, 6.463, 19.502], [8.589, 2.625, 20.598], [7.975, 2.789, 25.419], [6.253, 6.158, 23.52], [9.727, 1.009, 20.87], [7.363, 0.7, 23.989], [8.225, 4.904, 19.338], [3.647, 4.767, 24.612], [1.812, 9.823, 19.513], [0.658, 9.77, 21.302], [3.39, 10.05, 20.852], [1.379, 6.118, 17.514], [2.803, 2.844, 24.781], [0.548, 2.816, 21.346], [8.618, 6.235, 21.272], [5.778, 5.075, 19.661], [4.876, 6.596, 24.894], [2.057, 0.975, 23.189], [1.01, 6.294, 23.35], [9.672, 4.418, 20.832], [0.578, 8.06, 19.406], [5.335, 4.122, 25.398], [4.844, 0.991, 16.006], [3.591, 2.075, 17.024], [1.773, 3.088, 17.434], [9.831, 7.973, 20.89], [6.164, 2.637, 24.479], [4.654, 4.589, 13.222], [2.21, 1.132, 15.326], [5.085, 4.798, 14.846], [3.002, 0.925, 18.7], [5.585, 8.984, 16.879], [4.047, 3.821, 15.91], [6.744, 4.286, 15.068], [1.643, 10.143, 14.557], [9.76, -0.024, 17.235], [8.598, 9.758, 21.2], [0.823, 4.586, 16.799], [7.283, 2.24, 17.143], [9.556, 4.418, 16.663], [2.825, 4.57, 19.524], [-0.019, 9.994, 15.083], [3.569, 6.405, 20.946], [3.166, 2.554, 20.997], [9.919, 1.57, 16.545], [5.453, 7.221, 17.121], [8.415, 2.933, 15.534], [4.09, 6.507, 17.847], [5.875, 7.968, 19.319], [7.439, 0.899, 14.909], [8.306, 9.591, 16.703], [7.175, 6.321, 19.9], [5.162, 6.595, 15.347], [1.289, 4.626, 15.177], [6.122, 0.505, 18.831], [6.873, 3.101, 19.105]]}, "notes_on_the_results": {"known_limit": "Where our DFT code holds a lanthanide's 4f shell in the core, it uses pslibrary's PAW files with an added f projector. That projector was set by agreement with VASP, so a repeat in VASP isn't wholly independent. "}, "run_times": ["melt and quench of 2 cells with the learned potential PET-MAD, 64 runs (173 atoms): 3,286 to 8,444 s each on 4 vCPUs (AMD EPYC, Intel Xeon).", "r²SCAN relaxation in our DFT code, 126 runs (173 atoms): 131 to 970 s each on 16 vCPUs (AMD EPYC, Intel Xeon).", "HSE06 single point in our DFT code, 4 runs (173 atoms): 811 to 1,374 s each on 16 vCPUs (AMD EPYC, Intel Xeon)."]}